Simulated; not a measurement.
{"step": "Al(dmap)I2* → AlI2* + dmap*", "abbreviations": {"dmap": "1-dimethylamino-2-propoxide, C5H12NO"}, "face": "NiAl(100)", "about": "Part of a network of reactions for the thermal atomic layer deposition of NiAl on itself. The slab was cut from the crystal at rev-vdW-DF2's lattice (a = 2.881 Å), and is 8.6 Å thick, with its lowest 57% of atoms held and Al outermost. In rev-vdW-DF2 its surface energy is 26% above that of the lowest face that was tried, (110), at chemical potentials midway between those of the film's equilibria with its two neighbouring solids. In rev-vdW-DF2's tests of this slab with Cl, CO and an adatom, a finer k-mesh than the energies' moved an energy of adsorption by up to 0.02 eV (1.4%), a wider cell (where the site was the same) by 0.007 eV (0.4%), and more held layers by 0.03 eV (1.9%), where the percentages are of those energies' mean size.", "method": "Plane-wave PAW DFT in our DFT code. rev-vdW-DF2 made the structures and vibrations, from starts that learned potentials proposed, and r²SCAN+rVV10, optB88-vdW and RPBE are single points on those structures. optB88-vdW is close kin to rev-vdW-DF2, so their agreement shows little, and RPBE has no dispersion, so it binds large fragments too weakly. A star marks what is adsorbed. Each fragment is alone in its cell on a clean face, where a film that grows is crowded and rough. Energies are electronic, with no zero-point energy unless they say so. The slab is Al72Ni54, with its lowest 72 atoms held, in a cell of 1.49 nm² by 30 Å, with a dipole correction. Its k-mesh is 2×2 shifted for structures and 3×3 shifted for energies, which are extrapolated from a Gaussian smearing of 0.2 eV. Each energy had a search for lower electronic states. rev-vdW-DF2's also tested for a magnet, and the other methods have spin only where it found one. Wavenumbers are with the slab held still, so by the reduced mass the stretch of a bond to one of its atoms is too low, by up to about half where that atom is much the lighter. Reactants and products are each at their lowest found, and apart, from runs that aren't among those timed here. Free molecules and solids were relaxed in rev-vdW-DF2 too, in cells and meshes of their own, and each method has one cutoff for them and the slab. Atoms count as bonded within 1.22 times the sum of their covalent radii plus 0.1 Å, and hollows of different stacking aren't told apart.", "search": "The learned potential PET-MAD began 64 scans, and refined the lowest. Another learned potential climbed from 32 copies of the lowest tops. A second search began from a low pose of Al(dmap)I2* that DFT had relaxed. DFT tried 7 of the lowest paths, and a lower one may exist. Moves between sites and conformers are taken to be faster than the step. One calculator jumped between all these structures, which is the likely cause of any warning on its trajectory's energy.", "known_errors": ["Against 15 barriers of small molecules on Ru, Rh, Ir and NiAl, derived from measurements (three are those of functionals that match molecular beams, one of them RPBE), the mean absolute error was 0.41 eV (46% of the mean size) in rev-vdW-DF2, 0.50 (55%) in r²SCAN+rVV10, 0.35 (39%) in optB88-vdW and 0.16 (18%) in RPBE. On average rev-vdW-DF2 put the 7 from the gas 0.56 eV (77%) too low, the 5 splittings on the surface 0.29 eV (31%) too low and the 3 recombinations 0.28 eV (22%) too high. In rev-vdW-DF2, 29 differences between them of over 0.2 eV (0.87 on average) were 58% off, and 86% had the right sign. So rev-vdW-DF2 missed our pass mark (0.2 eV and 25%, with differences under 50% off and 85% right in sign). RPBE met it. Trends between faces are barely tested. No measured case had a halogen, a precursor or a large ligand, or was on Mo or a silicide.", "In all 26 whole reactions that were checked against tabulated enthalpies (of metal halides, carbonyls and RuO₄), all four methods put the way from the gaseous precursor to the film too far uphill, by a mean 1.6 to 1.9 eV a molecule (47% to 57% of the mean size). Their spread doesn't show this error, and how it's shared among the steps is unknown.", "A random 162 steps were searched again on PET-MAD alone, about three times as hard and from another seed. In rev-vdW-DF2 its top was over 0.1 eV lower (about 14% of a typical barrier) in 24, and that much higher in 11. Only 10 of the lower ones were converged saddles that lead to the products, and those were at most 0.5 eV lower.", "As a test of the program alone, VASP made r²SCAN+rVV10 single points on the same structures for 1099 steps of smaller fragments without spin. Its barriers differed from our DFT code's by a mean 0.004 eV (0.6% of their mean size), and by at most 0.03."], "outcome": "The top is a saddle that was converged on DFT's forces, with a negative curvature along its mode. DFT relaxations from its two sides gave the structures before and after it. Those could stop at 0.05 eV/Å, so either may be a shelf and no true minimum.", "top_above_the_reactants_eV": {"rev-vdW-DF2": 0.7, "r²SCAN+rVV10": 0.81, "optB88-vdW": 0.7, "RPBE": 0.58, "range": "0.23 eV, 33% of their mean size (0.11 eV without RPBE)"}, "top_above_the_free_molecule_eV": {"rev-vdW-DF2": -2.24, "r²SCAN+rVV10": -2.27, "optB88-vdW": -2.37, "RPBE": -0.62, "range": "1.75 eV, 93% of their mean size (0.13 eV without RPBE)", "signs": "agree"}, "rates": {"about": "By transition-state theory, at kT/h over the highest in free energy of the top and the two sides, with no tunnelling, diffusion or count of equivalent paths. Where two fragments meet, a constant is per site, and is to be multiplied by both coverages. The adsorbate's atoms vibrate harmonically on a rigid slab, with imaginary modes and those under 50 cm⁻¹ raised to that, which understates the entropy of what is loosely bound.", "°C": [200, 300, 400], "forward": {"rev-vdW-DF2_zero_point_change_to_the_top_eV": -0.04, "rev-vdW-DF2_prefactor_over_the_top_at_300_°C_per_s": "1.2e+13", "log10_rate_constant_per_s": {"rev-vdW-DF2": [6.0, 7.3, 8.2], "r²SCAN+rVV10": [4.8, 6.3, 7.3], "optB88-vdW": [6.0, 7.3, 8.2], "RPBE": [7.3, 8.4, 9.1], "range": [2.5, 2.1, 1.8], "range_without_RPBE": [1.2, 1.0, 0.9]}}, "backward": {"rev-vdW-DF2_zero_point_change_to_the_top_eV": -0.03, "rev-vdW-DF2_prefactor_over_the_top_at_300_°C_per_s": "1.5e+12", "log10_rate_constant_per_s": {"rev-vdW-DF2": [5.4, 6.6, 7.4], "r²SCAN+rVV10": [5.9, 7.0, 7.8], "optB88-vdW": [6.0, 7.1, 7.8], "RPBE": [6.8, 7.7, 8.4], "range": [1.4, 1.1, 1.0], "range_without_RPBE": [0.6, 0.5, 0.4]}}, "from_the_gas": {"about": "Of an ideal gas that is trapped at every collision, and then either leaves or takes this step, on 15 sites a nm².", "collisions_per_site_and_s_at_10_Pa": [4100.0, 3700.0, 3500.0], "log10_chance_per_collision": {"rev-vdW-DF2": [0.0, 0.0, 0.0], "r²SCAN+rVV10": [0.0, 0.0, 0.0], "optB88-vdW": [0.0, 0.0, 0.0], "RPBE": [-0.1, -0.5, -1.1], "range": [0.1, 0.5, 1.1], "range_without_RPBE": [0.0, 0.0, 0.0]}}}, "in_rev-vdW-DF2": {"apart": {"Al(dmap)I2*": "Al to 2 Al; O to 1 Al; N to 1 Al; I to 1 Al", "AlI2*": "Al to 2 Al; I to 1 Al (×2)", "dmap*": "O to 2 Al; N to 1 Al"}, "along_the_path": {"before": {"eV_against_the_top_on_the_structures_mesh": -0.7, "parting_Al1–O8_Å": 1.88, "bonded": "Al to 2 Al; O to 1 Al; N to 1 Al; I to 1 Al"}, "top": {"eV_against_the_top_on_the_structures_mesh": 0.0, "parting_Al1–O8_Å": 3.14, "bonded": "Al to 1 Al; O to 1 Al; N to 1 Al; I to 1 Al"}, "after": {"eV_against_the_top_on_the_structures_mesh": -0.31, "parting_Al1–O8_Å": 4.34, "bonded": "Al to 2 Al; O to 1 Al; N to 1 Al; I to 1 Al"}}, "at_the_top": {"bonds_to_the_slab_Å": {"Al1–Al(s)": [2.49], "O8–Al(s)": [1.78], "N12–Al(s)": [2.19], "I21–Al(s)": [2.81]}, "own_bonds_Å": {"C2–C6": 1.52, "C6–O8": 1.4, "C6–C9": 1.55, "C9–N12": 1.51, "N12–C13": 1.49, "N12–C17": 1.49, "Al1–I21": 2.77, "Al1–I22": 2.53}, "bader_charge_e": -1.77, "bader_charges_e": {"Al1": 0.72, "C2": 0.02, "C6": 0.56, "O8": -1.35, "C9": 0.25, "N12": -1.1, "C13": 0.26, "C17": 0.27, "I21": -0.74, "I22": -0.72}, "work_function_eV": {"clean": 4.24, "with_it": 3.88}, "largest_move_of_a_slab_atom_Å": 0.25, "wavenumbers_cm-1": "84i 19 23 39 48 68 75 81 92 96 133 142 175 207 217 247 257 278 298 318 335 389 418 434 460 506 598 809 865 880 940 957 989 1025 1075 1089 1104 1131 1164 1203 1235 1260 1302 1338 1355 1385 1403 1419 1420 1427 1429 1439 1440 1447 2499 2883 2913 2917 2928 2935 2990 2993 3006 3016 3020 3026", "structure_Å": "Al1 0.00 0.00 2.38; C2 -3.28 2.79 3.83; H3 -3.80 3.58 4.40; H4 -2.50 2.35 4.47; H5 -4.01 2.01 3.57; C6 -2.65 3.36 2.56; H7 -3.50 3.80 1.95; O8 -2.04 2.32 1.84; C9 -1.65 4.50 2.85; H10 -0.68 4.24 2.39; H11 -1.47 4.58 3.94; N12 -2.01 5.89 2.38; C13 -0.94 6.79 2.90; H14 -1.15 7.82 2.60; H15 -0.91 6.73 4.00; H16 0.03 6.48 2.49; C17 -3.29 6.32 3.01; H18 -4.12 5.70 2.65; H19 -3.20 6.23 4.11; H20 -3.49 7.37 2.74; I21 -2.23 -1.57 2.81; I22 0.82 0.85 4.62; Al(s) -0.01 0.19 -0.10; Al(s) -2.06 2.18 0.07; Al(s) -2.08 6.15 0.20; Al(s) -2.11 -1.87 0.02"}}, "notes": ["Whatever has over nine atoms other than H is in a wider cell than the rest. Each energy is taken against its own cell's clean slab.", "No barrier was sought between the gas and its adsorbed state."], "run_times": ["a search for a fragment's poses with the learned potential PET-MAD (148 atoms): 1,100 s on 16 vCPUs (Intel Xeon).", "a search for a step's saddles with the learned potential PET-MAD, 2 runs (148 atoms): 1,955 to 4,720 s each on 16 vCPUs (AMD EPYC, Intel Xeon).", "rev-vdW-DF2 search for a saddle and its ends in our DFT code, with the learned potential PET-MAD choosing the steps, 2 runs (148 atoms): 4,193 to 4,622 s each on 16 vCPUs (Intel Xeon).", "rev-vdW-DF2 relaxation of a slab in our DFT code (126 atoms): 69 s on 16 vCPUs (Intel Xeon).", "rev-vdW-DF2 single point on a slab in our DFT code, with a search for lower electronic states, 2 runs (126 atoms): 56 to 1,028 s each on 16 vCPUs (Intel Xeon).", "r²SCAN+rVV10 single point on a slab in our DFT code, with a search for lower electronic states, 2 runs (126 to 148 atoms): 351 to 800 s each on 16 vCPUs (AMD EPYC, Intel Xeon).", "optB88-vdW single point on a slab in our DFT code, with a search for lower electronic states, 2 runs (126 to 148 atoms): 112 to 435 s each on 16 vCPUs (AMD EPYC, Intel Xeon).", "RPBE single point on a slab in our DFT code, with a search for lower electronic states, 2 runs (126 to 148 atoms): 76 to 102 s each on 16 vCPUs (AMD EPYC).", "searches for saddles and their ends with a learned potential, and not DFT (148 atoms): 24 s on one shared H100.", "rev-vdW-DF2 relaxation of a held top in our DFT code, with the learned potential PET-MAD choosing the steps (148 atoms): 248 s on 16 vCPUs (Intel Xeon).", "a run of our DFT code that needed more memory (148 atoms): 713 s on 16 vCPUs (AMD EPYC).", "rev-vdW-DF2 single point on a slab in our DFT code, with a search for lower electronic states (148 atoms): 449 s on 32 vCPUs (AMD EPYC).", "rev-vdW-DF2 force constants of an adsorbate by finite differences in our DFT code, 4 runs (148 atoms): 805 to 1,656 s each on 16 vCPUs (AMD EPYC, Intel Xeon)."]}